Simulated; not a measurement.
{"formula": "MgTiPt2", "space_group": "P4/mmm", "property": "a calculation that gave no result", "of": {"calculation": "magnetocrystalline anisotropy", "settings": {"functional": "r2SCAN", "self-consistent": false}}, "method": {"name": "magnetocrystalline anisotropy, for the crystal as relaxed in r²SCAN", "program": "dft"}, "notes": ["The remaining notes are on the crystal's structure and ground state.", "r²SCAN can give a metal moments that are too large, or that the real one lacks, and can choose the wrong order."], "caution": "The crystal's structure or ground state is in some doubt; see the notes after the results.", "structure": {"cell": {"a": 2.896, "c": 7.371}, "sites": [["Mg", "1a", 0, 0, 0], ["Ti", "1b", 0, 0, 0.5], ["Pt", "2h", 0.5, 0.5, 0.2545]], "relaxed_in": "r²SCAN", "starting_structure": "a calculated one from the Alexandria database"}, "ground_state": {"method": "r²SCAN", "program": "dft", "energy_above_hull_meV_per_atom": 0, "magnetic_order": "antiferromagnetic", "kind_of_order_is_decided_in_this_method": false}, "notes_on_the_results": {"notes": ["The anisotropy is not settled, since the spins' response to spin–orbit coupling could not be solved.", "The remaining notes are on the crystal's structure and ground state.", "Learned potentials relaxed some other structures of this formula and put them higher, and DFT didn't calculate them, so one may still be lower.", "The magnetic order is undecided, since the lowest states are too close to rank with confidence."]}, "run_times": {"this_calculation": ["r²SCAN single point with force-theorem magnetic anisotropy, stopped by an error (8 atoms, 507 k-points, spin-polarised): 25 s on 16 vCPUs (Intel Xeon)."]}}